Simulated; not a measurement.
{"formula": "Li4RhOsO6", "space_group": "C2", "property": "Bader charges", "method": {"name": "r²SCAN, with Bader's analysis of the density", "program": "our DFT code", "known_error": "In our tests on over 100 crystals, our DFT code's and VASP's mean charges of an element differed by 0.01 e in the median, and by about 0.3 e at most, in perchlorates, where our DFT code's match a calculation with all the electrons."}, "notes": ["A Bader charge is not an oxidation state: in a salt it's usually smaller, and in an alloy it also counts how the atoms share the space.", "Our own script averages the atoms' charges, and gives any maximum of the density on a bond between two like atoms of a non-metal or metalloid to those atoms.", "The values leave out spin–orbit coupling.", "The remaining notes are on the crystal's structure and ground state.", "With spin–orbit coupling a gap in r²SCAN is usually too narrow, so it needn't be nearer the real one than the gap without.", "The magnetic orders were compared without spin–orbit coupling, which is strong on Os, and can change which is lowest.", "r²SCAN can choose the wrong magnetic order, or give one to a crystal that really has none."], "caution": "The crystal's structure or ground state is in some doubt; see the notes after the results.", "values": {"mean_charges_e": {"Li": 0.91, "Rh": 1.31, "Os": 2.25, "O": -1.2}, "mean_basin_volumes_Å3": {"Li": 2.9, "Rh": 11.5, "Os": 10.6, "O": 12.4}}, "structure": {"cell": {"a": 5.108, "b": 8.832, "c": 5.101, "beta": 109.56}, "sites": [["Li", "2a", 0, 0, 0], ["Li", "2a", 0, 0.3203, 0], ["Li", "2a", 0, 0.6681, 0], ["Li", "2b", 0, 0.1622, 0.5], ["Rh", "2b", 0, 0.8292, 0.5], ["Os", "2b", 0, 0.496, 0.5], ["O", "4c", 0.2337, 0.6568, 0.7377], ["O", "4c", 0.2407, 0.4925, 0.2669], ["O", "4c", 0.2431, 0.3385, 0.7355]], "relaxed_in": "r²SCAN", "starting_structure": "a calculated one from the Open Quantum Materials Database"}, "ground_state": {"method": "r²SCAN", "program": "our DFT code", "energy_above_hull_meV_per_atom": 0, "magnetic_order": "antiferromagnetic"}, "notes_on_the_results": {"notes": ["The remaining notes are on the crystal's structure and ground state.", "Without a U, the gap in r²SCAN of a compound with moments on an open d shell can be several times too narrow."]}, "run_times": {"this_property": ["Our DFT code, r²SCAN single point with Bader charges (24 atoms, 225 k-points, spin-polarised): 52 s on 16 vCPUs (Intel Xeon)."]}}